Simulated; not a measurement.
{"formula": "Sc6AtO12", "space_group": "R-3", "property": "electric field gradients and quadrupole couplings", "method": {"name": "r²SCAN", "program": "dft", "known_error": "In our tests on 74 crystals, none a known magnet or with a U, 83 quadrupole couplings lay typically 10% from the measured ones, but small ones can be far off, and in four salts with nearly degenerate d orbitals Fe's Mössbauer splittings were mostly 1.6 to 3 times too large."}, "notes": ["The gradients are for atoms at rest. Vzz is the tensor's principal value of largest size. A coupling is the size of eQVzz/h, for the isotope's tabulated quadrupole moment Q (Stone, IAEA, INDC(NDS)-0833, 2021). A site's number counts its element's sites in the structure's order.", "Spin–orbit coupling is left out, which can move the gradients at and beside At. In our tests it moved some heavy elements' by next to nothing, and Bi's in Bi₂Se₃ by over half.", "We haven't compared a gradient at At with measurement, so the known error doesn't cover it.", "The gradients are those of the magnetic state, whose order, uneven filling of the orbitals or slight distortion can give a site a gradient or an asymmetry that the structure's symmetry forbids. Where it makes a site's atoms differ, the largest is given. An NQR line leaves out the hyperfine field of that order, which would split it.", "The remaining notes are on the crystal's structure and ground state.", "Nearly all the compounds of At from which the hull is built are copies of like elements' compounds, so a missing competing phase is likelier than usual.", "Spin–orbit coupling, left out unless a result names it, is strong in At. In our r²SCAN tests it raised four astatides' formation energies by 0.2 eV per At atom, lowered KAtF₄'s by as much, and narrowed the astatides' gaps by up to 0.9 eV.", "r²SCAN can choose the wrong magnetic order, or give one to a crystal that really has none."], "caution": "The crystal's structure or ground state is in some doubt; see the notes after the results.", "structure": {"cell": {"a": 9.42, "c": 8.805}, "sites": [["Sc", "18f", 0.0283, 0.2441, 0.6372], ["At", "3a", 0, 0, 0], ["O", "18f", 0.0226, 0.2139, 0.3929], ["O", "18f", 0.0215, 0.1971, 0.8774]], "relaxed_in": "r²SCAN", "starting_structure": "a guess, made by putting other elements into another crystal's structure, with its cell estimated from like compounds, by learned potentials and a fit to DFT's volumes"}, "values": {"sites": {"Sc": {"Vzz_1e21_V_per_m2": -4.0, "asymmetry": 0.66, "Vzz_axis": "at 28° to its shortest bond (to O)", "isotope": "45Sc", "quadrupole_coupling_size_MHz": 21.3, "highest_NQR_line_MHz": 4.35}, "At": {"Vzz_1e21_V_per_m2": -3.92, "asymmetry": 0.0}, "O1": {"Vzz_1e21_V_per_m2": 1.57, "asymmetry": 0.33, "isotope": "17O", "quadrupole_coupling_size_MHz": 0.972, "highest_NQR_line_MHz": 0.286}, "O2": {"Vzz_1e21_V_per_m2": 9.6, "asymmetry": 0.21, "isotope": "17O", "quadrupole_coupling_size_MHz": 5.94, "highest_NQR_line_MHz": 1.77}}}, "ground_state": {"method": "r²SCAN", "program": "dft", "energy_above_hull_meV_per_atom": 16, "magnetic_order": "ferromagnetic", "kind_of_order_is_decided_in_this_method": false}, "notes_on_the_results": {"notes": ["The remaining notes are on the crystal's structure and ground state.", "The magnetic order is undecided, since a rougher run with opposed spins, which are slight within the atomic spheres, ended near or below parallel spins and wasn't followed up.", "In r²SCAN, a gap as narrow as this crystal's is often half the real one, or less."]}, "run_times": {"this_property": ["r²SCAN single point with electric field gradients (19 atoms, 160 k-points, spin-polarised): 23 s on 16 vCPUs (Intel Xeon)."]}}